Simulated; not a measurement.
{"formula": "Ca3RuGa3Ge2", "space_group": "P-62m", "property": "relaxed structure and formation energy", "method": {"name": "r²SCAN", "program": "dft", "known_error": "On alloys and other crystals with few anions or none in our tests, it missed measured formation enthalpies by 0.05 eV per atom and volumes by 1.5% on average. Its competing phases and elements may have used any of our builds. Put on one zero, their energies agreed within 0.13 meV per atom in nine of ten, but about one magnetic run in fifty ended in another state."}, "notes": ["A learned potential took the relaxation's first steps, and DFT finished it. No distortion of lower symmetry was looked for, except any that an order of spins or orbitals brings, so the crystal may be unstable against one.", "The hull is built from a list of measured and predicted phases of these elements, in the same method. Most of those were relaxed by a learned potential and then loosely by DFT, which in a few left the potential's cell as it was.", "In our tests the cohesive energies of 22 transition metals missed by 0.4 eV per atom on average, and a compound carries its elements' errors in proportion.", "The states at the Fermi level are averaged over about 0.1 eV.", "Our list of phases has no other structure of this formula, so none was compared."], "values": {"formation_energy_eV_per_atom": -0.52, "energy_above_hull_meV_per_atom": 116, "cohesive_energy_eV_per_atom": 3.72, "band_gap_eV": 0.0, "states_at_fermi_level_per_eV_per_atom": 0.61, "unenhanced_sommerfeld_coefficient_mJ_per_K2_per_mol_of_atoms": 1.44, "density_g_per_cm3": 5.31, "volume_Å3_per_atom": 19.99, "magnetic_order": "none", "dimensions_of_bonding": 3, "is_polar": false, "nearest_neighbours_Å": {"Ru–Ga": 2.69, "Ga–Ge": 2.73, "Ca–Ru": 2.88}, "neighbours": {"Ca": "1 Ru at 2.88 Å, 4 Ge at 3.01 Å, 6 Ga (2 at 3.27 and 4 at 3.31 Å) and 4 Ca at 3.60 Å", "Ru": "6 Ga at 2.69 Å and 3 Ca at 2.88 Å", "Ga": "2 Ru at 2.69 Å, 2 Ge at 2.73 Å, 2 Ga at 2.76 Å and 6 Ca (2 at 3.27 and 4 at 3.31 Å)", "Ge": "3 Ga at 2.73 Å and 6 Ca at 3.01 Å"}, "shortest_distances_of_other_pairs_Å": {"Ge–Ge": 3.99}, "lowest_mixture_of_other_formulas": [{"formula": "Ca3Ga2Ge2", "space_group": "Immm", "share_of_atoms": 0.658, "formation_energy_eV_per_atom": -0.706, "structure_is_by_analogy": true}, {"formula": "Ca2Ru5Ga9", "space_group": "I4/mmm", "share_of_atoms": 0.137, "formation_energy_eV_per_atom": -0.472, "structure_is_by_analogy": true}, {"formula": "RuGa2", "space_group": "Fddd", "share_of_atoms": 0.103, "formation_energy_eV_per_atom": -0.439, "structure_is_from": "the Materials Project"}, {"formula": "CaRuGe", "space_group": "P4/nmm", "share_of_atoms": 0.103, "formation_energy_eV_per_atom": -0.6, "structure_is_from": "OQMD"}], "energy_above_that_mixture_meV_per_atom": 116}, "structure": {"cell": {"a": 6.915, "c": 4.343}, "sites": [["Ca", "3f", 0.4171, 0, 0], ["Ru", "1a", 0, 0, 0], ["Ga", "3g", 0.7698, 0, 0.5], ["Ge", "2d", "1/3", "2/3", 0.5]], "relaxed_in": "r²SCAN", "before_relaxation": {"source": "a calculated one from the Alexandria database", "space_group": "P-62m", "cell": {"a": 7, "c": 4.35}, "sites": [["Ca", "3f", 0.418, 0, 0], ["Ru", "1a", 0, 0, 0], ["Ga", "3g", 0.7684, 0, 0.5], ["Ge", "2d", "1/3", "2/3", 0.5]]}}, "notes_on_the_results": {"notes": ["The formation energy is relative to fcc Ca, hcp Ru, α-Ga and diamond Ge.", "No lower state came from starting with parallel or opposed spins."]}, "run_times": {"relaxation_and_ground_state": ["The learned potential PET-MAD, first guess at the structure, which DFT may not use (9 atoms): 16 s on 4 vCPUs (AMD EPYC).", "r²SCAN single point, 7 runs: from 16 s (9 atoms, 200 k-points, light settings) to 41 s (18 atoms, 100 k-points, spin-polarised, light settings) on 4 vCPUs (Intel Xeon), summing to 3.1 min.", "r²SCAN single point, 2 runs (18 atoms, 144 k-points, spin-polarised, light settings): 27 to 38 s each on 16 vCPUs (Intel Xeon).", "r²SCAN relaxation (9 atoms, 243 k-points, 5 steps): 29 s on 4 vCPUs (Intel Xeon).", "r²SCAN relaxation (9 atoms, 588 k-points, 4 steps): 7 s on 16 vCPUs (AMD EPYC).", "r²SCAN single point with band energies (9 atoms, 324 k-points, bands at 130 k-points): 7 s on 16 vCPUs (AMD EPYC).", "Together these used 37 vCPU-minutes."]}}